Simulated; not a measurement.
{"formula": "SrFe2(PO4)2", "space_group": "P2_1/c", "property": "Bader charges", "method": {"name": "r²SCAN+U (U = 2.5 eV on Fe), with Bader's analysis of the density", "program": "our DFT code", "known_error": "In our tests on over 100 crystals, our DFT code's and VASP's mean charges of an element differed by 0.01 e in the median, and by about 0.3 e at most, in perchlorates, where our DFT code's match a calculation with all the electrons."}, "notes": ["A Bader charge is not an oxidation state: in a salt it's usually smaller, and in an alloy it also counts how the atoms share the space.", "Our own script averages the atoms' charges, and gives any maximum of the density on a bond between two like atoms of a non-metal or metalloid to those atoms.", "The remaining notes are on the crystal's structure and ground state.", "In our tests on oxides, the gap in r²SCAN with a U missed measured ones by 0.5 eV on average, and was about as often too wide as too narrow.", "r²SCAN+U can choose the wrong magnetic order, or give one to a crystal that really has none."], "values": {"mean_charges_e": {"Sr": 1.72, "Fe": 1.51, "P": 3.87, "O": -1.56}, "mean_basin_volumes_Å3": {"Sr": 17.0, "Fe": 10.3, "P": 2.8, "O": 14.6}}, "structure": {"cell": {"a": 9.387, "b": 6.874, "c": 10.552, "beta": 109.57}, "sites": [["Sr", "4e", 0.1963, 0.1207, 0.4836], ["Fe", "4e", 0.2145, 0.6061, 0.665], ["Fe", "4e", 0.4187, 0.651, 0.3826], ["P", "4e", 0.0758, 0.6463, 0.3782], ["P", "4e", 0.4648, 0.1709, 0.3295], ["O", "4e", 0.0503, 0.684, 0.9623], ["O", "4e", 0.0722, 0.0826, 0.2274], ["O", "4e", 0.1532, 0.0159, 0.9797], ["O", "4e", 0.1919, 0.6956, 0.3059], ["O", "4e", 0.3634, 0.6536, 0.1412], ["O", "4e", 0.3904, 0.5131, 0.8621], ["O", "4e", 0.3935, 0.2062, 0.1768], ["O", "4e", 0.4347, 0.1584, 0.9142]], "relaxed_in": "r²SCAN+U (U = 2.5 eV on Fe)", "starting_structure": "a calculated one from the Materials Project"}, "ground_state": {"method": "r²SCAN+U", "program": "our DFT code", "energy_above_hull_meV_per_atom": 0, "magnetic_order": "antiferromagnetic"}, "run_times": {"this_property": ["Our DFT code, r²SCAN+U single point with Bader charges (52 atoms, 72 k-points, spin-polarised): 3.4 min on 16 vCPUs (AMD EPYC)."]}}